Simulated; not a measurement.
{"formula": "Sc2CoPdGa4", "space_group": "Amm2", "property": "plasma frequency and Fermi velocity", "method": {"name": "r²SCAN", "program": "The DFT code and BoltzTraP2 26.3.1", "known_error": "In our tests on 28 metals, its plasma frequencies missed the measured ones by 13% in the median and were mostly too high, most of all in the magnets Fe and FeSn, at 1.7 and 2.6 times the measured."}, "notes": ["BoltzTraP2 interpolated the bands from 1759 irreducible k-points. The sums over the Fermi surface are at 300 K, without spin–orbit coupling, averaged over magnetic domains. The plasma frequency is Drude's, unscreened. All electrons are taken to have one mean free path λ, which isn't calculated. Correlations that make electrons heavier are left out.", "These are the figures of the magnetic order that is given, and can change much with that order.", "The remaining notes are on the crystal's structure and ground state.", "r²SCAN puts the magnetic metals Cr, Fe and Co too low in energy beside many of their compounds, so one that has been made can seem unstable, most of all where that element is among its competing phases.", "r²SCAN can give a metal moments that are too large, or that the real one lacks, and can choose the wrong order."], "values": {"plasma_frequency_eV": 2.94, "rms_fermi_velocity_1e5_m_per_s": 3.35, "resistivity_times_mean_free_path_1e-16_ohm_m2": 21.0, "lowest_plasma_frequency_eV": 2.59, "highest_plasma_frequency_eV": 3.48, "resistivity_times_mean_free_path_along_best_axis_1e-16_ohm_m2": 15.5, "resistivity_times_mean_free_path_along_worst_axis_1e-16_ohm_m2": 27.0}, "structure": {"cell": {"a": 6.432, "b": 4.151, "c": 9.664}, "sites": [["Sc", "2a", 0, 0, 0], ["Sc", "2b", 0.5, 0, 0.1596], ["Co", "2a", 0, 0, 0.2844], ["Pd", "2b", 0.5, 0, 0.8743], ["Ga", "4c", 0.1935, 0, 0.7094], ["Ga", "4c", 0.2919, 0, 0.4439]], "relaxed_in": "r²SCAN", "starting_structure": "a calculated one from the Open Quantum Materials Database"}, "ground_state": {"method": "r²SCAN", "program": "dft", "energy_above_hull_meV_per_atom": 33, "magnetic_order": "antiferromagnetic"}, "notes_on_the_results": {"notes": ["The plasma frequency is 3.48 eV along c, 2.66 along b and 2.59 along a, with a root mean square of 2.94. On their own k-mesh, these sums have 0.48 states per eV and atom at the Fermi level.", "The resistivity times λ is 15.5 × 10⁻¹⁶ Ω m² along c, 24.3 along b and 27.0 along a, with a harmonic mean of 21.0."]}, "run_times": {"this_property": ["r²SCAN single point with band energies, 10 runs (16 atoms, 384 k-points, spin-polarised): from 2.0 min (bands at 97 k-points) to 4.1 min (bands at 586 k-points) on 16 vCPUs (AMD EPYC), summing to 30 min.", "BoltzTraP2, band interpolation and Boltzmann transport, 4 runs (16 atoms, 14 bands): from 4 s (97 irreducible k-points) to 18 s (1,759 irreducible k-points) on 4 vCPUs (AMD EPYC), summing to 34 s.", "Together these used 8.0 vCPU-hours."]}}